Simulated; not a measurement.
{"formula": "Cs2NaLuBi2", "space_group": "Ibam", "property": "effective masses", "method": {"name": "r²SCAN+rVV10 without spin–orbit coupling or phonons, as the bare bands' conductivity masses, averaged over each edge's carriers at 300 K", "program": "The DFT code and BoltzTraP2 26.3.1", "known_error": "Without spin–orbit coupling, masses in compounds of Tl, Pb, Bi, Po or At can be far off, and in our tests on two lead chalcogenides were about four times the measured ones or more."}, "notes": ["A carrier's mass is the harmonic mean over directions.", "The distance to the next band is the least at one k-point, among the states within 0.1 eV of the edge.", "Spin–orbit coupling on its heavy atoms can change the masses markedly.", "Coordinates of k are in the reciprocal axes of the conventional cell.", "The remaining notes are on the crystal's structure and ground state.", "Without spin–orbit coupling, the gap in r²SCAN+rVV10 of a compound of Pb, Bi or Po can be far wider than the real one, as it is in PbTe and Bi₂Te₃.", "With spin–orbit coupling a gap in r²SCAN+rVV10 is usually too narrow, so it needn't be nearer the real one than the gap without."], "values": {"electron_mass_mₑ": 0.24, "electron_masses_by_direction_mₑ": {"along c": 0.18, "along b": 0.27, "along a": 0.29}, "electron_density_of_states_mass_mₑ": 0.23, "effective_density_of_conduction_states_at_300_K_per_cm3": 2.8e+18, "conduction_bottom_at": "Γ", "distance_to_the_next_conduction_band_eV": 0.16, "hole_mass_mₑ": 1.1, "hole_masses_by_direction_mₑ": {"along c": 0.6, "along a": 1.0, "along b": 38}, "hole_density_of_states_mass_mₑ": 2.1, "effective_density_of_valence_states_at_300_K_per_cm3": 7.6e+19, "valence_top_at": "near k = (0.5, 0, 0)", "distance_to_the_next_valence_band_eV": 0.53}, "structure": {"cell": {"a": 7.598, "b": 17.593, "c": 7.508}, "sites": [["Cs", "8j", 0.2181, 0.1788, 0], ["Na", "4a", 0, 0, 0.25], ["Lu", "4b", 0.5, 0, 0.25], ["Bi", "8j", 0.2239, 0.4047, 0]], "relaxed_in": "r²SCAN+rVV10", "starting_structure": "a guess, made by putting other elements into another crystal's structure, and relaxing or resizing it with learned potentials"}, "ground_state": {"method": "r²SCAN+rVV10", "program": "dft", "energy_above_hull_meV_per_atom": 0, "magnetic_order": "none"}, "run_times": {"this_property": ["r²SCAN+rVV10 single point with band energies, 6 runs (12 atoms, 3×3×3 k-mesh): from 11 s (bands at 26 k-points) to 36 s (bands at 320 k-points) on 16 vCPUs (Intel Xeon), summing to 2.7 min.", "BoltzTraP2, band interpolation and Boltzmann transport (12 atoms, 3 bands, 485 irreducible k-points): 8 s on 4 vCPUs (AMD EPYC).", "Together these used 44 vCPU-minutes."]}}